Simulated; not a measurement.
{"material": "amorphous Hf₉₀Nb₁₀ oxide", "nominal_atomic_percent": {"Hf": 29.51, "Nb": 3.28, "O": 67.21}, "how_its_cells_were_made": "The learned potential PET-MAD-S 1.6 cooled 6 melts of about 100 atoms (starting temperature 4100 to 4400 K) at 91 to 96 K/ps, with its pressure corrected to DFT's, to 45% of their starting temperature, and then to 300 K in a few ps. VASP, in r²SCAN+rVV10 without spin, then relaxed each glass's atoms and volume at 0 K. Springs kept the hot anions from pairing. So fast a quench leaves more disorder than a real glass has, and the composition may really crystallise or unmix.", "cell": "Number 1 of 6. One cell's values scatter about the glass's.", "atoms_in_the_cell": {"Hf": 29, "Nb": 4, "O": 68}, "structure": {"method": "A learned potential's quench, last relaxed in r²SCAN+rVV10 by our DFT code.", "cubic_cell_side_angstrom": 10.628, "positions_angstrom": {"Hf": [[6.08, 2.79, 4.22], [9.47, 1.75, 5.97], [3.03, 1.01, 3.61], [3.69, 8.81, 8.06], [7.82, 0.17, 3.01], [9.01, 4.47, 4.02], [5.13, 4.94, 9.62], [3.81, 7.66, 4.11], [7.93, 3.66, 1.01], [9.98, 6.57, 6.28], [0.34, 9.85, 4.83], [10.49, 5.7, 1.23], [6.31, 6.19, 2.39], [1.58, 0.88, 7.42], [8.53, 8.23, 1.3], [0.88, 8.33, 9.55], [8.68, 9.53, 8.02], [8.57, 6.55, 9.03], [10.15, 3.35, 9.06], [2.85, 5.99, 6.77], [2.97, 0.6, 10.4], [7.29, 4.4, 7.05], [10.41, 0.7, 0.25], [5.18, 10.53, 5.8], [3.62, 7.06, 0.64], [2.31, 3.61, 1.09], [7.55, 7.9, 5.11], [5.92, 9.22, 10.2], [4.18, 2.96, 7.0]], "Nb": [[6.84, 1.56, 8.64], [1.42, 8.78, 2.22], [1.53, 4.37, 4.35], [5.46, 1.54, 1.17]], "O": [[3.27, 8.38, 2.23], [9.1, 10.26, 1.46], [1.31, 9.82, 0.54], [9.87, 7.23, 10.57], [0.16, 2.59, 7.15], [4.1, 9.87, 4.22], [4.96, 6.94, 9.77], [9.27, 5.11, 7.66], [2.64, 3.81, 5.83], [7.03, 4.41, 3.22], [0.79, 4.32, 10.48], [3.85, 4.8, 7.97], [2.32, 7.3, 8.41], [5.05, 0.59, 9.95], [1.48, 5.1, 2.36], [3.01, 1.96, 8.31], [9.6, 4.02, 2.15], [7.86, 8.81, 3.26], [6.43, 7.85, 1.23], [2.8, 5.97, 4.64], [1.61, 7.24, 0.57], [10.0, 9.81, 9.51], [0.99, 5.61, 6.67], [6.8, 5.67, 8.49], [5.59, 9.18, 8.21], [7.47, 10.61, 9.46], [8.09, 7.65, 7.19], [8.94, 4.88, 10.28], [6.81, 9.44, 5.9], [8.05, 3.09, 5.36], [3.9, 7.7, 6.26], [1.7, 8.43, 4.23], [6.68, 2.42, 10.51], [7.78, 8.27, 9.82], [1.5, 1.76, 0.81], [6.3, 4.89, 0.72], [6.3, 10.47, 1.45], [3.8, 9.06, 10.29], [4.34, 6.24, 2.4], [5.61, 1.32, 7.23], [5.87, 7.17, 4.21], [2.28, 2.95, 3.22], [10.54, 5.72, 4.35], [10.42, 10.39, 6.78], [8.46, 6.29, 2.08], [0.5, 1.5, 9.17], [3.44, 5.09, 0.16], [9.66, 8.29, 5.22], [3.91, 2.57, 0.26], [8.21, 2.95, 8.21], [3.4, 10.34, 6.83], [9.41, 0.51, 4.3], [10.44, 7.85, 2.29], [8.16, 0.75, 7.24], [8.13, 5.8, 5.43], [1.19, 10.55, 2.98], [7.29, 2.08, 2.31], [1.59, 0.82, 5.31], [6.57, 0.87, 4.48], [2.0, 9.97, 8.78], [3.68, 0.46, 1.68], [4.27, 1.8, 5.15], [4.77, 2.44, 2.75], [10.55, 3.24, 4.64], [5.79, 3.38, 8.35], [5.66, 4.02, 5.81], [10.25, 7.68, 8.09], [9.26, 2.34, 0.03]]}}, "density": {"method": "The volume that VASP's r²SCAN+rVV10 gave after the learned potential's quench.", "known_error": "It was 4% from the measured density (root mean square) in 45 oxide glasses and dense films.", "g_per_cm3": 9.18}, "thermal_conductivity": {"method": "Calculated by the harmonic theory of Allen and Feldman, in r²SCAN+rVV10 without spin, by our plane-wave PAW DFT code. That relaxed the cell's atoms again at its volume, to 0.003 eV/Å, and found its force constants by perturbation theory, at 500 eV and Γ. They were interpolated to 4×4×4 wavevectors, with the long-ranged forces of the Born charges. A mode's diffusivity sums its couplings to the others by the heat flux, and we gave that sum's delta function a Gaussian's standard deviation of 1.1 meV, which is four spacings of the lower half of the modes. The modes have Bose–Einstein statistics, and the structure is frozen at every temperature. Anharmonicity, the long free paths of sound waves, any electrons' heat and a film's interfaces are left out.", "known_error": "It usually reads low, and it failed its check on films. For about 55 bulk oxide glasses at room temperature, it gave a median 0.8 of the measured value, and 0.65 to 1.1 for eight in ten. About a quarter of those were measured as diffusivities, which we multiplied by our own heat capacities. For 19 oxide and nitride films the median was 0.8 too, but that range was 0.5 to 1.6, and it predicted the changes between one laboratory's films no better than assuming none. In–Zn and In–Ga–Zn oxides read 0.45 to 0.75, and no oxide of Hf or Zr could be checked. Other temperatures are nearly unchecked, and the cold values can be much lower still, as Si₃N₄'s was at 100 K.", "cautions": ["Some of these results are doubtful; see the notes after them."], "at_300_k_w_per_m_k": 0.88, "along_x_y_and_z_at_300_k_w_per_m_k": [0.876, 0.877, 0.887], "by_temperature_w_per_m_k": {"100 K": 0.41, "150 K": 0.58, "200 K": 0.712, "250 K": 0.81, "300 K": 0.88, "400 K": 0.967, "500 K": 1.02, "600 K": 1.05}, "notes_on_the_results": {"cautions": ["In this cell, the Bragg reflections are near or over our limit for a glass, so there may be some crystalline order."]}}, "dielectric_response": {"method": "Perturbation theory in r²SCAN+rVV10 by our DFT code, on a shifted 2×2×2 mesh, with the ions' part from the harmonic modes at Γ. One soft mode can dominate that part in a cell.", "known_error": "These weren't themselves checked against measurements. In 356 oxide cells both constants were a median 2% above those of a method in VASP, whose static constant erred by about 25% against measured oxides. That one was 1.6 to 1.8 times too high for five of nine films with much La or Zr, and only 0.4 to 0.6 of the four highest measured constants, those of Nb₂O₅, SrTa₂O₆, LaLuO₃ and a bismuth borate.", "electronic_dielectric_constant": 4.66, "static_dielectric_constant": 24.3, "mean_born_charges_e": {"Hf": 5.1, "Nb": 5.86, "O": -2.52}}, "run_times": ["r²SCAN+rVV10 relaxation, perturbation theory with a field and Allen–Feldman sums in our DFT code (101 atoms): 763 s on 16 vCPUs (AMD EPYC)."]}